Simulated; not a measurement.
{"material": "amorphous Ti₅₃Ta₃₆Al₁₁ oxide", "nominal_atomic_percent": {"Al": 3.52, "O": 68.0, "Ta": 11.52, "Ti": 16.96}, "how_its_cells_were_made": "The learned potential PET-MAD-S 1.6 cooled 6 melts of about 100 atoms (starting temperature 3700 to 4200 K) at 82 to 93 K/ps, with its pressure corrected to DFT's, to 45% of their starting temperature, and then to 300 K in a few ps. VASP, in r²SCAN+rVV10 without spin, then relaxed each glass's atoms and volume at 0 K. Springs kept the hot anions from pairing. So fast a quench leaves more disorder than a real glass has, and the composition may really crystallise or unmix.", "cell": "Number 5 of 6. One cell's values scatter about the glass's.", "atoms_in_the_cell": {"Al": 4, "O": 70, "Ta": 12, "Ti": 17}, "structure": {"method": "A learned potential's quench, last relaxed in r²SCAN+rVV10 by our DFT code.", "cubic_cell_side_angstrom": 11.055, "positions_angstrom": {"Al": [[6.72, 3.29, 8.66], [4.74, 7.29, 2.1], [6.73, 4.96, 1.3], [8.85, 1.25, 8.93]], "O": [[5.25, 3.87, 9.41], [10.25, 4.81, 8.41], [7.3, 1.83, 9.5], [0.13, 2.66, 3.03], [0.73, 3.8, 5.48], [8.29, 10.63, 8.98], [6.62, 1.02, 2.0], [2.25, 3.79, 2.72], [10.61, 1.69, 5.48], [9.15, 4.63, 5.84], [4.04, 5.1, 4.66], [5.69, 0.22, 7.8], [9.36, 9.12, 7.11], [5.47, 9.36, 9.19], [8.41, 1.83, 3.71], [1.45, 0.3, 6.76], [2.36, 1.22, 9.42], [7.7, 10.21, 5.17], [1.35, 1.84, 0.76], [6.83, 9.84, 0.05], [0.64, 3.78, 10.49], [4.6, 5.78, 7.33], [7.89, 5.63, 0.17], [4.1, 8.43, 0.84], [1.61, 6.82, 10.56], [0.46, 8.51, 5.3], [10.35, 7.25, 8.92], [0.86, 0.26, 2.92], [1.38, 6.1, 4.53], [9.07, 2.26, 7.54], [0.81, 8.43, 2.2], [0.84, 2.79, 7.7], [9.44, 9.23, 10.99], [6.63, 3.23, 0.93], [3.04, 6.45, 2.23], [8.81, 7.4, 4.79], [5.2, 5.56, 1.8], [4.82, 3.11, 2.83], [9.53, 1.15, 1.54], [0.51, 5.6, 1.84], [6.23, 2.78, 7.06], [5.4, 10.06, 3.49], [8.11, 10.0, 2.61], [3.65, 3.1, 0.38], [4.91, 7.57, 3.85], [4.2, 10.61, 5.98], [9.33, 3.57, 1.12], [10.24, 5.75, 10.78], [6.66, 5.79, 5.29], [10.19, 1.54, 9.98], [7.94, 7.68, 9.33], [3.69, 0.9, 2.01], [3.48, 2.29, 6.76], [9.16, 7.36, 1.88], [2.59, 4.61, 9.31], [3.02, 9.51, 8.24], [3.2, 7.71, 5.79], [7.79, 5.14, 2.7], [0.15, 9.97, 9.04], [5.48, 8.37, 6.31], [2.66, 9.59, 3.87], [2.36, 1.79, 4.47], [9.98, 5.09, 3.49], [1.35, 6.33, 7.64], [7.68, 4.74, 8.63], [5.89, 1.32, 4.72], [5.2, 0.88, 10.64], [6.47, 7.72, 1.3], [5.03, 6.66, 10.04], [10.19, 10.27, 4.21]], "Ta": [[4.96, 6.47, 5.62], [5.15, 1.47, 6.4], [2.12, 1.71, 2.62], [5.05, 1.97, 1.12], [9.51, 8.96, 9.05], [10.22, 1.14, 3.8], [8.1, 8.86, 1.22], [10.26, 3.54, 6.97], [9.54, 5.55, 1.55], [1.71, 10.8, 8.48], [8.78, 5.96, 9.47], [0.72, 4.55, 3.74]], "Ti": [[1.6, 7.0, 1.33], [2.25, 2.92, 10.24], [4.32, 5.3, 9.06], [4.24, 9.24, 4.62], [3.97, 4.62, 2.92], [6.45, 11.01, 9.66], [9.15, 9.12, 5.35], [8.1, 2.18, 1.91], [6.83, 0.0, 3.76], [5.45, 8.29, 10.77], [1.51, 7.17, 6.01], [0.83, 5.69, 9.34], [10.66, 2.38, 0.38], [0.88, 9.45, 3.66], [8.35, 5.67, 4.57], [4.75, 9.57, 7.47], [1.73, 2.1, 6.22]]}}, "density": {"method": "The volume that VASP's r²SCAN+rVV10 gave after the learned potential's quench.", "known_error": "It was 4% from the measured density (root mean square) in 45 oxide glasses and dense films.", "g_per_cm3": 5.18}, "thermal_conductivity": {"method": "Calculated by the harmonic theory of Allen and Feldman, in r²SCAN+rVV10 without spin, by our plane-wave PAW DFT code. That relaxed the cell's atoms again at its volume, to 0.003 eV/Å, and found its force constants by perturbation theory, at 500 eV and Γ. They were interpolated to 4×4×4 wavevectors, with the long-ranged forces of the Born charges. A mode's diffusivity sums its couplings to the others by the heat flux, and we gave that sum's delta function a Gaussian's standard deviation of 1.1 meV, which is four spacings of the lower half of the modes. The modes have Bose–Einstein statistics, and the structure is frozen at every temperature. Anharmonicity, the long free paths of sound waves, any electrons' heat and a film's interfaces are left out.", "known_error": "It usually reads low, and it failed its check on films. For about 55 bulk oxide glasses at room temperature, it gave a median 0.8 of the measured value, and 0.65 to 1.1 for eight in ten. About a quarter of those were measured as diffusivities, which we multiplied by our own heat capacities. For 19 oxide and nitride films the median was 0.8 too, but that range was 0.5 to 1.6, and it predicted the changes between one laboratory's films no better than assuming none. In–Zn and In–Ga–Zn oxides read 0.45 to 0.75, and no oxide of Hf or Zr could be checked. Other temperatures are nearly unchecked, and the cold values can be much lower still, as Si₃N₄'s was at 100 K.", "at_300_k_w_per_m_k": 0.802, "along_x_y_and_z_at_300_k_w_per_m_k": [0.83, 0.765, 0.81], "by_temperature_w_per_m_k": {"100 K": 0.395, "150 K": 0.548, "200 K": 0.659, "250 K": 0.741, "300 K": 0.802, "400 K": 0.882, "500 K": 0.929, "600 K": 0.958}}, "dielectric_response": {"method": "Perturbation theory in r²SCAN+rVV10 by our DFT code, on a shifted 2×2×2 mesh, with the ions' part from the harmonic modes at Γ. One soft mode can dominate that part in a cell.", "known_error": "These weren't themselves checked against measurements. In 356 oxide cells both constants were a median 2% above those of a method in VASP, whose static constant erred by about 25% against measured oxides. That one was 1.6 to 1.8 times too high for five of nine films with much La or Zr, and only 0.4 to 0.6 of the four highest measured constants, those of Nb₂O₅, SrTa₂O₆, LaLuO₃ and a bismuth borate.", "electronic_dielectric_constant": 4.4, "static_dielectric_constant": 19.4, "mean_born_charges_e": {"Al": 3.26, "O": -2.46, "Ta": 6.14, "Ti": 5.01}}, "run_times": ["r²SCAN+rVV10 relaxation, perturbation theory with a field and Allen–Feldman sums in our DFT code (103 atoms): 573 s on 16 vCPUs (AMD EPYC)."]}